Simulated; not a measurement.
{"formula": "CdZnS2", "space_group": "Pna2_1", "property": "point defect", "of": {"defect": "Li on Cd's site"}, "method": {"name": "HSE06 supercell at one k-point, with the atoms held where r²SCAN left them after a search in PBEsol, and corrected for its size", "program": "VASP 6.6.1, with our DFT code for the band gap and the permittivities, and pydefect 0.10.1 for the correction", "known_error": "Only two deep acceptors' levels were checked, which were 0.06 and 0.13 eV deeper than measured; it binds localised holes less deeply than our study in r²SCAN, by up to 2 eV in the widest gaps."}, "notes": ["Charges from +1 to −1 were calculated, in a supercell of 48 atoms whose images lie 9.5 Å apart. There, at one mean-value k-point, away from Γ, VASP relaxed ten defect structures with PBEsol, and then, with r²SCAN, the best at each charge that the defect held. A relaxation stops, often at its first step in the second functional, once it is predicted to gain under 4 meV more in the first or 8 meV in the second, and that gain is counted. One that runs out of steps may have up to 50 meV left. The size correction (after Kumagai and Oba) uses a static permittivity of 8.6 to 9.2 by axis.", "This Li has no valence electron left to give once the defect's charge is −1, so at +1 the further holes are on the host's atoms. Only the nearest neighbours are listed, so longer bonds may be left out.", "The remaining notes are on the crystal's structure and ground state.", "The gap in r²SCAN is typically 20 to 30% too narrow, by our tests."], "caution": "Some of these results are doubtful; see the notes after them.", "structure": {"cell": {"a": 6.866, "b": 7.988, "c": 6.5}, "sites": [["Cd", "4a", 0.0876, 0.1235, 0], ["Zn", "4a", 0.0781, 0.6261, -0.0003], ["S", "4a", 0.0678, 0.6115, 0.6402], ["S", "4a", 0.097, 0.1386, 0.6083]], "relaxed_in": "r²SCAN", "starting_structure": "a calculated one from the Alexandria database"}, "values": {"host_band_gap_eV": 2.69, "stable_charges": [1, -1], "further_charges_may_be_stable": true, "transition_levels": [{"charges": "+1/-1", "above_valence_band_eV": 0.38, "below_conduction_band_eV": 2.31}]}, "ground_state": {"method": "r²SCAN", "program": "our DFT code", "energy_above_hull_meV_per_atom": 6, "magnetic_order": "none"}, "notes_on_the_results": {"notes": ["VASP then ran HSE06 on three of the defect's structures and on the perfect cell, with the atoms held. Those are the states that were stable in r²SCAN or might become so, and the hybrid hasn't tested any other charge. The valence-band top is the perfect cell's highest level, moved by r²SCAN's step from its k-point to the true top, and the gap of 2.7 eV is HSE06's by our DFT code.", "As the Fermi level rises through the gap, the defect's charge goes from +1 to −1. (+1/−1) lies 0.38 eV above the valence-band top and 2.31 eV below the conduction-band bottom. It takes more than one electron at once (negative U), and there the charge 0 lies 0.25 eV higher by a hydrogen-like estimate.", "Counting from the valence-band top, the study from r²SCAN's energies, in the same gap, has (+1/0) at 0.23 eV; (0/−1) at 0.29 eV. That study's energy at a charge of 0 isn't plain r²SCAN's, whose self-interaction tends to spread a carrier. The trapped hole's energy is taken from its orbital, as calculated in the same structure without that carrier.", "At a charge of −1, it has 4 S at 2.47 Å, where Cd had 4 S at 2.54 Å. At a charge of +1, it has 4 S at 2.33 to 2.45 Å, where Cd had 4 S at 2.54 Å, and lies 0.4 Å off the site, and one S atom has moved 1.2 Å off its site, and two S have formed a bond of 2.12 Å.", "A charge of 0 came out stable in r²SCAN, and here its energy is only an estimate, so the level that skips it may be false.", "HSE06 often makes so wide a gap too narrow, by a few tenths of an eV or, in the widest, by over 2 eV, so levels may lie further from one edge or both than is given, and one just inside the true gap may be missed."]}, "run_times": {"this_property": ["Our DFT code, r²SCAN single point (16 atoms, 36 k-points): 22 s on 4 vCPUs (AMD EPYC).", "Our DFT code, HSE06 single point (16 atoms, 36 k-points): 91 s on 16 vCPUs (AMD EPYC).", "Our DFT code, r²SCAN single point with band energies (16 atoms, 54 k-points, bands at 4 k-points): 28 s on 4 vCPUs (AMD EPYC).", "Our DFT code, r²SCAN DFPT Γ-point phonons, permittivity and Born charges with their ground state (16 atoms, 48 k-points, 150-point k-mesh for the density and further k-points of its own for the field's response): 2.8 min on 16 vCPUs (AMD EPYC).", "pydefect, finite-size charge corrections, 18 runs: 2 to 3 s each on 4 vCPUs (AMD EPYC), summing to 41 s.", "Its runs, timed or not, include those on the perfect crystal, and the semilocal search for the defect's structures."]}}